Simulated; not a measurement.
{"formula": "K2AgSb", "space_group": "Cmcm", "property": "refractive index and optical absorption", "method": {"name": "r²SCAN+rVV10 by independent particles, moved to HSE06's gap, without excitons, local fields, phonons or spin–orbit coupling", "program": "dft", "known_error": "In our tests on 54 crystals with direct gaps over 1.2 eV, it missed the refractive index measured below the gap by 3% on average, while Abbe numbers were about a quarter too high, and absorption near the edge was often only half the measured."}, "notes": ["If p, d or f levels of Sb form a band edge, spin–orbit coupling mixes them, which can brighten a weak or forbidden transition, though not one that parity forbids, and can shrink the spread between polarisations.", "The onsets share the error of HSE06's gap. In our tests on 80 compounds of Cu or Ag, HSE06 missed the measured gap by 0.35 eV on average, and was usually too narrow.", "The remaining notes are on the crystal's structure and ground state.", "The gap in r²SCAN+rVV10 is typically 20 to 30% too narrow, by our tests."], "caution": "Some of these results are doubtful; see the notes after them.", "structure": {"cell": {"a": 10.384, "b": 8.28, "c": 6.201}, "sites": [["K", "8g", 0.1718, 0.3523, 0.25], ["Ag", "4a", 0, 0, 0], ["Sb", "4c", 0, 0.7338, 0.25]], "relaxed_in": "r²SCAN+rVV10", "starting_structure": "a calculated one from the Open Quantum Materials Database"}, "values": {"refractive_index_at_long_wavelengths": 2.65, "electronic_permittivity": 7.04, "refractive_index_at_589_nm": 3.44, "refractive_index_at_589_nm_by_polarisation": {"along a": 2.87, "along b": 3.76, "along c": 3.64}, "birefringence_at_long_wavelengths": 0.5, "birefringence_at_589_nm": 0.897, "abbe_number": null, "onset_of_direct_absorption_at_1_per_μm_eV": 2.16, "onset_above_band_gap_eV": 0.46, "onset_of_direct_absorption_at_10_per_μm_eV": 2.36, "direct_absorption_at_589_nm_per_μm": 0.52, "efficiency_of_an_ideal_solar_cell_0.5_μm_thick_by_direct_absorption_percent": 15.7}, "ground_state": {"method": "r²SCAN+rVV10", "program": "dft", "energy_above_hull_meV_per_atom": 0, "magnetic_order": "none"}, "notes_on_the_results": {"notes": ["Every transition is moved up by 0.34 eV, which makes the least direct gap 1.95 eV, as in HSE06. The band gap in HSE06 is 1.69 eV, and without phonons nothing is absorbed between the two.", "The transition across r²SCAN+rVV10's least direct gap, at Γ, is weak: its Kane energy 2|p|²/m is 0.34 eV, as a mean over polarisations (1.0 along a, 0.00 along b and 0.00 along c). The first transition at that point whose mean Kane energy is 1 eV or more lies 0.30 eV higher.", "Some polarisation reaches 1 per μm at 2.01 eV, and at 2.23 eV all of them do, a spread of 0.21 eV. By axis, it is first reached at 2.01 eV along a, 2.22 eV along b and 2.23 eV along c.", "Up to 9 eV, the mean ε₂, smoothed by 0.1 eV, has peaks of 14 at 3.1 eV and 6.8 at 4.8 eV.", "Light of 589 nm lies above the direct gap, so the index there is the real part of a complex one, which we haven't tested and which can change fast with the wavelength. The mean index rises by 1.2251 from 656 to 486 nm, for an Abbe number of 2.0, which doesn't count, since the crystal absorbs at or near those wavelengths.", "Sunlight (AM1.5G) offers 22.6 mA/cm² above the band gap of 1.69 eV, of which a film 500 nm thick on a mirror, with no reflection at its front, absorbs 12.4 by direct transitions. With only the radiative loss of a perfect absorber with that gap, a film's efficiency would be 15.7%."]}, "run_times": {"this_property": ["HSE06 single point with band energies (8 atoms, 64 k-points, bands at 2 k-points): 42 s on 16 vCPUs (Intel Xeon).", "r²SCAN+rVV10 single point with independent-particle optics (8 atoms, 72 k-points, 36-point k-mesh for the optics, 99 bands, k·p interpolation between the k-points): 45 s on 4 vCPUs (Intel Xeon).", "r²SCAN+rVV10 single point with independent-particle optics (8 atoms, 72 k-points, 1 k-point for the optics, 17 empty bands): 24 s on 4 vCPUs (Intel Xeon).", "Together these used 16 vCPU-minutes."]}}